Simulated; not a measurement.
{"formula": "AgCu4(AsO4)3", "space_group": "C2/c", "property": "lattice thermal conductivity", "of": {"temperature_K": 600}, "method": {"name": "the phonons' Boltzmann equation with three-phonon, four-phonon and isotope scattering but none by spins, and wave-like tunnelling between branches, on forces from r²SCAN", "program": "The DFT code, phono3py 4.13 and FourPhonon 1.3, with our own scripts for the force constants", "known_error": "In our tests near 300 K, some in PBEsol, crystals that were too anharmonic for this method or had imaginary modes came out at 0.3 to 4 times the measured value."}, "notes": ["The forces are those of the antiferromagnetic state that was calculated, at 0 K. Heat that the spins carry is left out, and so is their scattering of phonons. That scattering would lower the lattice's part, above all where the spins are disordered. In our test at 300 K, MnF₂, MnO and MnTe, and NiO and Fe₂O₃ with a U, came out at 0.7 to 1.4 times their measured conductivities, but Cr₂O₃ at 3.4 times.", "An element's sites are numbered in the order in which the structure lists them.", "Wavevectors q are in the reciprocal axes of the conventional cell.", "The remaining notes are on the crystal's structure and ground state.", "r²SCAN can choose the wrong magnetic order, or give one to a crystal that really has none."], "caution": "Some of these results are doubtful; see the notes after them.", "structure": {"cell": {"a": 12.092, "b": 12.411, "c": 7.36, "beta": 118.47}, "sites": [["Ag", "4e", 0, 0.0111, 0.25], ["Cu", "4e", 0, 0.4949, 0.25], ["Cu", "4e", 0, 0.7351, 0.25], ["Cu", "8f", 0.221, 0.1569, 0.6391], ["As", "4e", 0, 0.2756, 0.25], ["As", "8f", 0.2276, 0.1188, 0.1198], ["O", "8f", 0.0446, 0.202, 0.4649], ["O", "8f", 0.1034, 0.3767, 0.2596], ["O", "8f", 0.1171, 0.3886, 0.8249], ["O", "8f", 0.145, 0.1682, 0.8769], ["O", "8f", 0.1692, 0.005, 0.6185], ["O", "8f", 0.2218, 0.1936, 0.3064]], "relaxed_in": "r²SCAN", "starting_structure": "a measured one from the Crystallography Open Database"}, "values": {"conductivity_W_per_m_K": null}, "ground_state": {"method": "r²SCAN", "program": "dft", "energy_above_hull_meV_per_atom": 0, "magnetic_order": "antiferromagnetic"}, "notes_on_the_results": {"notes": ["The conductivity isn't settled, since at 600 K the calculated widths of its phonons are on average 8.6% of their frequencies, and we trust this perturbation theory only up to 8%. The fitted force constants give no imaginary phonon.", "The solution itself came to 1.17 W/(m K), as a mean over directions. That and the figures below may be far off, and count as no values. In our tests, crystals that were too anharmonic mostly came out at 0.4 to 0.9 times their measured conductivities, but CuI at 4 times. The force constants were fitted to the forces in 36 randomly displaced supercells, with Born charges found by perturbation theory with PBEsol+U, on the crystal as relaxed in that, with a U of 7 eV on Cu.", "By direction, the solution came to 1.23 W/(m K) along a, 1.41 along b and 0.64 along c, and its principal values are 0.63, 1.41 and 1.45. The lowest lies 3° from c.", "The heat capacity is 3.13 MJ/(m³ K). In displacements as large as classical thermal motion's, the cubic forces are 24% of the harmonic ones. The strongest bonds set that figure, which says little of a loosely held atom. Over all the modes, most of which carry little heat, the phonons' widths are on average 8.6% of their frequencies. Four-phonon collisions make 29% of the scattering of those that carry the heat.", "Half of the heat is carried by phonons below 41 cm⁻¹, and nine tenths below 253, in a spectrum that reaches 869 and whose widest gap runs from 634 to 684. Half is carried by free paths of over 4.1 nm, in modes that hold 0.43% of the heat capacity. Half is carried by phonons that are faster than 2.0 km/s, and half by those that live longer than 2.3 ps. These medians follow whichever modes still carry the heat, so more scattering can raise them. Those figures are of the mean over directions. In the worst one, half of the heat is carried by modes that hold 0.16% of the heat capacity, and the carriers' velocities have a median component that way of 1.4 km/s, and their lifetimes a median of 3.7 ps. In the best, those are 0.22%, 1.6 km/s and 2.4 ps.", "By frequency, in steps of 50 cm⁻¹ from zero, the shares of the heat are 57, 11, 9, 7, 5, 4, 2 and 1%, with 4% above 400. By branch, counted from the lowest at each wavevector, the first 6 carry 23, 25, 10, 1, 2 and 1%, and the other 114 together 37%.", "These are the 8 modes with the largest shares of the heat on this mesh of 126 wavevectors, each with its number of equivalent wavevectors, its frequency, speed and lifetime, and their joint share: branch 2 at q = (1/3, 0, −1/7), ×2, 28 cm⁻¹, 2.9 km/s, 14 ps, 7.3%; branch 3 at q = (0, 0, 1/7), ×2, 32 cm⁻¹, 4.4 km/s, 7.5 ps, 7.0%; branch 1 at q = (0, 1/3, 0), ×2, 17 cm⁻¹, 1.9 km/s, 14 ps, 3.4%; branch 2 at q = (0, 1/3, 1/7), ×4, 33 cm⁻¹, 2.8 km/s, 4.0 ps, 3.2%; branch 2 at q = (0, 0, 1/7), ×2, 19 cm⁻¹, 2.6 km/s, 9.4 ps, 3.0%; branch 2 at q = (1/3, 1/3, −1/7), ×4, 41 cm⁻¹, 3.0 km/s, 2.6 ps, 2.6%; branch 1 at q = (0, 1/3, 1/7), ×4, 28 cm⁻¹, 2.2 km/s, 4.8 ps, 2.4%; branch 1 at q = (0, 0, 1/7), ×2, 14 cm⁻¹, 2.1 km/s, 11 ps, 2.3%. The modes nearest Γ also stand for the longer waves that the mesh misses, so their shares, and those of the lowest frequencies, depend on the mesh. The four-phonon rates are sampled at random, so the lifetime and share of a mode that is scattered mostly that way can be far off.", "It would be 21% higher without four-phonon scattering, the same with one isotope of each element, and the same by relaxation times. Tunnelling between modes gives 64% of it, or 0.75 W/(m K), which is left out of the shares of the heat above. Our own correction for the longest sound waves, which phono3py's mesh samples poorly, gives 6% of the conductivity. In grains of 100 nm, whose walls scatter every phonon, it is 1.12 W/(m K), or 96% as much. That includes 0.75 W/(m K) of tunnelling, which was calculated again with the walls' scattering added to the modes' widths. Of the heat in those grains, tunnelling aside, half is carried below 46 cm⁻¹ and nine tenths below 265, and the lowest three branches carry 54%. With tunnelling, the conductivity within such a grain is 1.16 W/(m K) along a, 1.39 along b and 0.60 along c. Tunnelling isn't calculated again for the mean values without four-phonon scattering and with one isotope of each element, but is held at 0.75 W/(m K).", "By the fitted force constants, the lowest optical mode at Γ is 50 cm⁻¹, with 85% of its kinetic energy on Ag; and the lowest mode of the waves that double the cell, at q = (1/2, 1/2, 0), is 37 cm⁻¹, moving the atoms mostly along c, with 47% of its kinetic energy on Ag, 19% on Cu (12% on Cu3), 17% on As (12% on As2) and 16% on O. Under 40 cm⁻¹ the fit can be off by tens of cm⁻¹, and can hide a weak instability. A mode can be low because its atoms are heavy, so these shares needn't show which atom is held most loosely.", "At 600 K its phonons are strongly damped. Heat then also shifts their frequencies, which is left out, and can change the value by a third or more.", "A separate calculation of its harmonic spectrum, by frozen waves, found no imaginary mode at its own wavevectors.", "The remaining notes are on the crystal's structure and ground state.", "Without a U, the gap in r²SCAN of a compound with moments on an open d shell can be several times too narrow."]}, "run_times": {"this_property": ["Drawing of randomly displaced supercells: 11 s on 4 vCPUs (Intel Xeon).", "r²SCAN single point, 38 runs (spin-polarised): from 84 s (320 atoms, 1 k-point) to 6.6 min (400 atoms, 2 k-points) on 16 vCPUs, summing to 2.2 h.", "r²SCAN single point, 2 runs (400 atoms, 2×2×2 k-mesh, spin-polarised): 8.5 to 15 min each on 32 vCPUs (Intel Xeon).", "PBEsol+U single point, 4 runs (80 atoms, spin-polarised): from 21 s (12 k-points) to 65 s (48 k-points) on 16 vCPUs (AMD EPYC), summing to 2.7 min.", "PBEsol+U search for the lowest filling of the orbitals (80 atoms, 4 k-points, spin-polarised, light settings): 3.2 min on 16 vCPUs (AMD EPYC).", "PBEsol+U relaxation, 2 runs (80 atoms, spin-polarised): 42 s (24 k-points, 2 steps) and 50 s (12 k-points, 6 steps) on 16 vCPUs (AMD EPYC).", "PBEsol+U single point with band energies, 2 runs (80 atoms, 40 k-points, spin-polarised): 2.2 min (bands at 30 k-points) and 4.5 min (bands at 78 k-points) on 16 vCPUs (AMD EPYC).", "PBEsol+U DFPT permittivity and Born charges with their ground state (80 atoms, 36 k-points, further k-points of its own for the field's response, spin-polarised): 28 min on 16 vCPUs (AMD EPYC).", "phono3py and FourPhonon, phonon Boltzmann transport with three-phonon scattering and randomly sampled four-phonon processes, after a fit of force constants to given forces (40 atoms, 126 three-phonon q-points): 20 min on 16 vCPUs (Intel Xeon).", "Together these used 64 vCPU-hours."]}}